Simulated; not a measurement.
{"material": "amorphous SiO₂/largely crystalline HfO₂ with an oxide layer of 50% B and 50% Sc", "family": "dipole layers between amorphous silica and largely crystalline hafnia", "design": {"dopant": "B", "codopant": "Sc", "share": 50}, "added_cations_1e14_per_cm2": {"B": 3.63, "Sc": 3.63}, "method": "Learned potentials made this structure. NEP89 quenched the two films, and PET-MAD relaxed them, and then, with every mass set to 25 u, melted the middle of the stack at 5000 K, held it at 3200 K for 4.5 ps, cooled it to 1400 K in 9 ps and then to 100 K, and relaxed it. r²SCAN at 500 eV (PAW, Γ point, dipole correction) then relaxed it for up to 12 steps, towards 0.12 eV/Å. Atoms tagged 0 stayed where the potentials put them, and those tagged 2 moved as one body. The undoped stacks' and crystalline oxides' values were calculated beforehand in the DFT code, with the same PAW files. A threshold shift is the vacuum step of a blank, which is the same stack with a layer of HfO₂, less this stack's.", "check_against_measurements": "This method missed its check: for six elements, differences between mean shifts were 0.32 V off, where 0.25 was allowed and predicting no change gives 0.44. That supports a large change's direction, and not its size. The other quantities are unchecked. No measured shift was compared for B. Measured with Sc alone, in other stacks: −0.05 V for a whole film of its oxide, with fixed charge taken out (Adachi et al., ECS Transactions 11(4), 157, 2007).", "limits": "There is no silicon channel, gate metal or fixed charge, and the layer was put at the interface by hand. The potentials have no explicit long-range electrostatics. PET-MAD's energies favour large dipoles more than r²SCAN's do, so it probably exaggerates differences between layers. The slab's free faces can set its gap. The melt's height is fixed by an assumed volume for each oxide, which the added thickness mostly repeats.", "note": "This is one small glass. Its step scatters from glass to glass by 0.6 to 1.2 V, depending on the layer, so only the mean of many is a prediction. A state's shares are as the DFT code divides it among the atoms, and another division would give other shares.", "zero_of_the_shifts": "The blank only adds HfO₂ to HfO₂, which should shift nothing, yet its vacuum step lies 0.26 ± 0.05 V from that of the stack with no layer, for an unknown cause. So the zero of these shifts is unsure by about that much, and those from the blank were mostly more negative than the measured ones. This layer's mean shift is negative from the blank and positive from the stack with no layer, so the calculation doesn't show which way it moves a threshold.", "threshold_shift_of_all_cells_V": {"mean": -0.208, "standard_error": 0.075, "cells": 126, "mean_from_the_stack_with_no_layer": 0.061}, "r2SCAN": {"vacuum_step_hafnia_less_silica_eV": -2.164, "slab_gap_eV": 3.522, "highest_filled_state_shares": {"O": 0.94, "Si": 0.01, "Hf": 0.03, "B": 0.0, "Sc": 0.02}, "lowest_empty_state_shares": {"O": 0.41, "Si": 0.0, "Hf": 0.58, "B": 0.0, "Sc": 0.0}, "threshold_shift_V": 1.158, "largest_force_left_eV_per_angstrom": 0.098, "dopants": {"B": {"effective_coordination_number": 3.11, "oxygen_bond_angstrom": 1.395, "share_of_its_oxygens_on_Si": 0.09, "share_of_its_oxygens_on_Hf": 0.55}, "Sc": {"effective_coordination_number": 4.72, "oxygen_bond_angstrom": 2.069, "share_of_its_oxygens_on_Si": 0.14, "share_of_its_oxygens_on_Hf": 0.71}}, "Si_O_Si_bridges": 46, "oxygens_on_one_Si": 4, "O_O_bonds": 0}, "structure_from_the_learned_potentials": {"cell_angstrom": [10.5, 10.5, 29.0], "elements": "O Si O Si O O O O O O Si O Si O O O O Si O Si O O O Si O O Si O O O O Si Si Si O O Si O Si O O O O O O O Si Si Si O Si O Si Si O Si O O O O Si O Si Si O O O O O O Si O O Hf O O Hf Hf Hf Hf O Hf O O Hf O Hf Hf Hf Hf O Hf O O O Hf O O Hf Hf O O O O O O O O O O O Hf Hf O O O O O Hf O Hf Hf O Hf Hf O O O Hf O O O O O O O Hf O O O O O O O B B O O O O O O B Sc O O O Sc B Sc O O O Sc", "tags": "01110011101001001010010001100110000011100011000111010000011110111111101121121222211212222111122112211222212212121121222121121112222112111112121111111111111111111111", "positions_angstrom": [[3.092, 1.121, 7.753], [10.495, 9.5, 10.394], [5.251, 5.845, 10.094], [5.83, 9.454, 11.044], [2.183, 6.984, 5.962], [3.866, 6.94, 8.002], [2.425, 1.538, 10.138], [9.806, 8.282, 9.581], [3.515, 2.111, 12.29], [9.058, 6.115, 8.671], [3.17, 0.736, 11.452], [5.565, 9.463, 7.595], [1.804, 0.98, 8.718], [0.32, 5.766, 10.45], [3.583, 2.873, 5.939], [0.832, 9.074, 6.6], [9.865, 2.824, 10.589], [8.568, 6.41, 7.161], [1.287, 10.034, 9.58], [7.041, 9.083, 8.156], [3.903, 4.361, 8.236], [0.3, 8.77, 11.821], [1.005, 6.893, 8.274], [4.42, 4.039, 6.722], [9.868, 6.897, 6.271], [5.494, 8.016, 11.677], [8.094, 0.777, 11.423], [9.535, 0.22, 5.592], [8.294, 2.97, 8.222], [0.792, 2.422, 12.912], [4.472, 10.376, 10.893], [8.001, 0.454, 6.125], [0.483, 0.132, 6.327], [3.167, 1.306, 6.148], [6.786, 10.088, 5.387], [8.024, 4.979, 6.538], [1.728, 5.673, 11.253], [6.76, 5.724, 12.31], [8.255, 5.285, 11.885], [7.524, 7.674, 7.403], [7.779, 2.079, 5.946], [0.487, 0.898, 7.774], [6.758, 9.094, 9.732], [10.28, 2.397, 17.368], [7.997, 10.326, 7.654], [5.934, 3.531, 6.928], [3.774, 6.914, 6.358], [8.406, 3.107, 9.847], [2.313, 3.103, 12.735], [2.389, 10.416, 12.623], [7.532, 3.424, 6.87], [4.171, 5.963, 12.599], [3.947, 5.738, 9.109], [5.308, 9.598, 5.998], [4.627, 8.132, 5.646], [0.841, 7.464, 6.75], [4.285, 0.281, 5.58], [7.459, 1.912, 10.431], [6.877, 10.348, 11.926], [9.3, 0.052, 10.622], [9.836, 2.771, 12.252], [4.343, 5.45, 5.894], [10.32, 6.783, 9.33], [5.398, 6.375, 11.665], [7.99, 4.557, 10.439], [9.13, 4.172, 12.744], [2.043, 4.156, 11.56], [2.776, 6.147, 10.146], [8.821, 1.551, 12.674], [1.712, 0.873, 5.516], [10.425, 7.419, 12.631], [6.174, 8.42, 16.371], [3.822, 3.136, 21.606], [3.54, 3.234, 16.008], [9.267, 9.106, 15.986], [9.023, 8.382, 23.561], [1.386, 8.426, 18.158], [10.32, 3.131, 23.189], [2.408, 8.384, 22.088], [5.072, 3.132, 23.19], [6.543, 10.132, 21.798], [6.804, 8.222, 18.317], [2.567, 3.05, 18.022], [9.072, 6.631, 21.603], [9.198, 10.158, 19.489], [9.022, 1.384, 23.56], [10.319, 6.631, 23.188], [10.321, 10.131, 23.19], [7.656, 1.382, 22.085], [1.586, 5.128, 18.036], [10.468, 10.095, 17.807], [4.008, 3.101, 19.463], [2.728, 3.796, 14.102], [9.072, 10.131, 21.603], [3.774, 8.385, 23.564], [6.623, 4.893, 18.318], [5.172, 1.247, 19.281], [3.773, 4.888, 23.565], [2.407, 4.885, 22.089], [4.028, 6.696, 19.5], [2.296, 4.828, 16.253], [0.964, 4.882, 23.611], [3.773, 1.385, 23.563], [9.023, 4.883, 23.562], [1.294, 6.634, 21.8], [10.457, 1.341, 19.704], [9.073, 3.132, 21.602], [6.216, 8.381, 23.609], [0.046, 0.687, 15.673], [6.545, 3.131, 21.8], [2.834, 1.41, 15.552], [5.071, 10.131, 23.19], [6.66, 1.581, 17.836], [2.628, 10.14, 18.09], [6.215, 1.382, 23.612], [7.975, 9.022, 14.091], [1.294, 3.132, 21.802], [1.294, 10.134, 21.801], [7.658, 4.882, 22.085], [7.912, 1.392, 19.867], [2.406, 1.383, 22.089], [9.419, 6.547, 19.451], [10.448, 4.66, 19.314], [7.656, 8.382, 22.086], [3.918, 10.189, 19.564], [2.707, 4.944, 19.844], [2.732, 6.833, 18.013], [3.822, 10.133, 21.605], [5.07, 6.631, 23.189], [6.543, 6.631, 21.798], [3.823, 6.635, 21.605], [10.444, 8.406, 19.645], [5.173, 8.507, 19.432], [0.965, 8.382, 23.613], [7.814, 3.314, 17.972], [2.716, 1.419, 19.995], [9.261, 3.011, 19.418], [5.21, 4.959, 19.714], [7.933, 4.876, 19.963], [0.965, 1.381, 23.613], [7.582, 10.062, 18.058], [6.215, 4.881, 23.611], [2.674, 8.373, 19.983], [0.245, 6.676, 17.851], [9.1, 8.607, 14.662], [9.693, 1.561, 16.439], [4.213, 7.29, 15.559], [7.931, 6.538, 18.041], [5.241, 3.289, 17.775], [1.316, 6.512, 12.615], [7.982, 8.341, 19.978], [4.903, 4.458, 15.339], [10.492, 9.816, 16.335], [7.301, 10.106, 15.648], [10.116, 7.836, 14.163], [1.216, 9.134, 16.064], [9.102, 6.676, 12.039], [1.865, 0.124, 14.572], [5.19, 7.428, 16.4], [1.394, 1.303, 18.257], [8.368, 1.334, 16.345], [5.835, 0.814, 16.291], [5.378, 6.616, 17.647], [3.662, 5.69, 14.47]]}, "structure_after_r2SCAN": {"cell_angstrom": [10.5, 10.5, 29.0], "elements": "O Si O Si O O O O O O Si O Si O O O O Si O Si O O O Si O O Si O O O O Si Si Si O O Si O Si O O O O O O O Si Si Si O Si O Si Si O Si O O O O Si O Si Si O O O O O O Si O O Hf O O Hf Hf Hf Hf O Hf O O Hf O Hf Hf Hf Hf O Hf O O O Hf O O Hf Hf O O O O O O O O O O O Hf Hf O O O O O Hf O Hf Hf O Hf Hf O O O Hf O O O O O O O Hf O O O O O O O B B O O O O O O B Sc O O O Sc B Sc O O O Sc", "tags": "01110011101001001010010001100110000011100011000111010000011110111111101121121222211212222111122112211222212212121121222121121112222112111112121111111111111111111111", "positions_angstrom": [[3.092, 1.121, 7.753], [10.528, 9.487, 10.405], [5.288, 5.862, 10.039], [5.856, 9.478, 11.025], [2.183, 6.984, 5.962], [3.866, 6.94, 8.002], [2.432, 1.574, 10.116], [9.815, 8.291, 9.584], [3.564, 2.131, 12.254], [9.058, 6.115, 8.671], [3.219, 0.773, 11.379], [5.565, 9.463, 7.595], [1.804, 0.98, 8.718], [0.329, 5.786, 10.452], [3.583, 2.873, 5.939], [0.832, 9.074, 6.6], [9.895, 2.815, 10.582], [8.568, 6.41, 7.161], [1.309, 10.043, 9.587], [7.041, 9.083, 8.156], [3.903, 4.361, 8.236], [0.365, 8.734, 11.815], [1.005, 6.893, 8.274], [4.42, 4.039, 6.722], [9.868, 6.897, 6.271], [5.519, 8.039, 11.653], [8.125, 0.772, 11.433], [9.535, 0.22, 5.592], [8.294, 2.97, 8.222], [0.849, 2.448, 12.882], [4.513, 10.41, 10.832], [8.001, 0.454, 6.125], [0.483, 0.132, 6.327], [3.167, 1.306, 6.148], [6.786, 10.088, 5.387], [8.024, 4.979, 6.538], [1.752, 5.678, 11.224], [6.788, 5.745, 12.278], [8.285, 5.285, 11.881], [7.524, 7.674, 7.403], [7.779, 2.079, 5.946], [0.487, 0.898, 7.774], [6.795, 9.113, 9.734], [10.496, 2.601, 17.118], [7.997, 10.326, 7.654], [5.934, 3.531, 6.928], [3.774, 6.914, 6.358], [8.431, 3.1, 9.841], [2.363, 3.142, 12.65], [2.423, 10.446, 12.523], [7.532, 3.424, 6.87], [4.182, 5.972, 12.471], [3.947, 5.738, 9.109], [5.308, 9.598, 5.998], [4.627, 8.132, 5.646], [0.841, 7.464, 6.75], [4.285, 0.281, 5.58], [7.497, 1.906, 10.439], [6.879, 10.377, 11.935], [9.338, 0.038, 10.662], [9.871, 2.772, 12.24], [4.343, 5.45, 5.894], [10.319, 6.79, 9.324], [5.443, 6.398, 11.598], [8.03, 4.552, 10.439], [9.16, 4.167, 12.742], [2.063, 4.144, 11.448], [2.789, 6.184, 10.131], [8.861, 1.552, 12.682], [1.712, 0.873, 5.516], [10.484, 7.391, 12.631], [6.387, 8.662, 16.125], [4.086, 3.368, 21.372], [3.672, 3.391, 15.809], [9.412, 9.291, 15.857], [9.287, 8.615, 23.327], [1.604, 8.642, 17.946], [10.584, 3.364, 22.955], [2.672, 8.616, 21.854], [5.336, 3.364, 22.957], [6.807, 10.364, 21.565], [7.041, 8.462, 18.059], [2.78, 3.292, 17.822], [9.336, 6.863, 21.369], [9.42, 10.398, 19.26], [9.287, 1.617, 23.327], [10.584, 6.863, 22.955], [10.585, 10.363, 22.956], [7.921, 1.614, 21.851], [1.807, 5.359, 17.838], [10.677, 10.33, 17.602], [4.249, 3.324, 19.235], [2.787, 3.886, 13.985], [9.336, 10.363, 21.37], [4.038, 8.617, 23.33], [6.856, 5.125, 18.082], [5.404, 1.461, 19.042], [4.037, 5.121, 23.331], [2.671, 5.117, 21.855], [4.27, 6.931, 19.261], [2.487, 5.068, 16.05], [1.228, 5.114, 23.377], [4.037, 1.617, 23.33], [9.287, 5.116, 23.328], [1.559, 6.866, 21.566], [10.702, 1.576, 19.464], [9.338, 3.364, 21.369], [6.48, 8.613, 23.375], [0.184, 0.849, 15.452], [6.809, 3.364, 21.566], [2.93, 1.538, 15.519], [5.335, 10.363, 22.956], [6.875, 1.819, 17.574], [2.849, 10.344, 17.873], [6.48, 1.614, 23.378], [8.194, 9.132, 13.912], [1.558, 3.364, 21.568], [1.558, 10.366, 21.567], [7.922, 5.114, 21.852], [8.155, 1.635, 19.645], [2.671, 1.615, 21.856], [9.638, 6.779, 19.217], [10.675, 4.884, 19.098], [7.921, 8.615, 21.852], [4.158, 10.412, 19.33], [2.951, 5.176, 19.624], [2.96, 7.057, 17.79], [4.086, 10.365, 21.372], [5.335, 6.863, 22.955], [6.808, 6.864, 21.565], [4.087, 6.867, 21.371], [10.678, 8.639, 19.43], [5.412, 8.74, 19.178], [1.229, 8.614, 23.379], [8.046, 3.553, 17.74], [2.958, 1.642, 19.759], [9.498, 3.236, 19.171], [5.454, 5.205, 19.486], [8.171, 5.114, 19.731], [1.229, 1.613, 23.379], [7.784, 10.31, 17.852], [6.48, 5.113, 23.377], [2.919, 8.597, 19.76], [0.465, 6.9, 17.643], [9.259, 8.692, 14.571], [9.88, 1.766, 16.209], [4.446, 7.486, 15.304], [8.163, 6.771, 17.806], [5.475, 3.512, 17.574], [1.366, 6.471, 12.616], [8.216, 8.564, 19.74], [5.02, 4.605, 15.139], [10.642, 10.007, 16.157], [7.499, 10.348, 15.362], [10.21, 7.802, 14.174], [1.362, 9.308, 15.872], [9.142, 6.663, 12.07], [1.992, 0.281, 14.438], [5.418, 7.653, 16.146], [1.642, 1.519, 17.989], [8.552, 1.564, 16.117], [6.033, 1.042, 16.049], [5.611, 6.845, 17.394], [3.732, 5.853, 14.353]]}, "run_times": ["melt and quench of 2 cells with the learned potential PET-MAD, 64 runs (164 atoms): 2,344 to 6,112 s each on 4 vCPUs (AMD EPYC, Intel Xeon).", "r²SCAN relaxation, 128 runs (164 atoms): 100 to 1,274 s each on 16 vCPUs (AMD EPYC, Intel Xeon).", "HSE06 single point, 4 runs (164 atoms): 484 to 896 s each on 16 vCPUs (AMD EPYC, Intel Xeon)."]}